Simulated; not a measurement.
{"formula": "Hf3ZrS8", "space_group": "R-3m", "property": "phonon spectrum", "method": {"name": "harmonic phonons by finite displacements in r²SCAN+rVV10", "program": "The DFT code for the forces and phonopy 4.13 for the interpolation, with our own scripts for the force constants and sums", "known_error": "In our tests of r²SCAN on insulators without moments, the highest optical frequency at Γ, without any longitudinal shift, was typically 1.3% from the measured one (91 crystals) and the entropy at 298 K 1.2% (62), with nine in ten within about 6 and 4%, but one soft polar mode was 30% too low."}, "notes": ["The force constants are from frozen waves at 4 distinct wavevectors, on a superlattice that is at least 14 Å across.", "The LO–TO splitting is from Born charges and ε∞ found by perturbation theory with r²SCAN.", "The sums over the modes are given whether or not the crystal survives to each temperature, and leave out anharmonicity and thermal expansion.", "An instability between the calculated wavevectors could be missed, as could a weak one to a uniform strain.", "The Debye temperature is that of a Debye spectrum with the same mean frequency, and can lie far from the usual one, which rests on the sound waves.", "The dispersion's lines are in the reciprocal axes of the conventional cell, and run from Γ up to the wave that doubles the primitive cell. A point with * is interpolated, which is least sure for the lowest branches, and can make a real mode imaginary. At ζ = 0 the longitudinal modes have their shift for that direction.", "Wavevectors q are in the reciprocal axes of the conventional cell.", "The values leave out spin–orbit coupling.", "The remaining notes are on the crystal's structure and ground state.", "The gap in r²SCAN+rVV10 is typically 20 to 30% too narrow, by our tests."], "structure": {"cell": {"a": 7.289, "c": 18.011}, "sites": [["Hf", "9d", 0.5, 0, 0.5], ["Zr", "3b", 0, 0, 0.5], ["S", "6c", 0, 0, 0.2463], ["S", "18h", 0.1653, 0.8347, 0.0868]], "relaxed_in": "r²SCAN+rVV10", "starting_structure": "a calculated one from the Alexandria database"}, "values": {"has_imaginary_modes": false, "highest_frequency_cm-1": 341, "optical_frequencies_at_gamma_cm-1": [54, 54, 60, 84, 87, 87, 149, 154, 154, 173, 173, 209, 215, 215, 248, 248, 249, 261, 261, 262, 262, 263, 277, 278, 278, 309, 314, 316, 316, 331, 336, 337, 337], "frequencies_at_zone_boundary_cm-1": {"q = (0, 0, 3/2)": [16, 16, 44, 56, 56, 63, 84, 87, 87, 148, 158, 158, 173, 173, 207, 213, 213, 251, 251, 252, 260, 260, 265, 265, 267, 286, 286, 286, 304, 310, 310, 324, 334, 335, 335, 339], "q = (1/2, 0, 1/2)": [41, 43, 54, 57, 64, 70, 109, 110, 114, 142, 146, 168, 191, 193, 243, 245, 246, 247, 252, 253, 254, 254, 255, 262, 290, 295, 298, 302, 305, 305, 319, 322, 324, 326, 327, 341], "q = (0, 1/2, 1)": [46, 48, 53, 58, 64, 71, 107, 107, 111, 143, 144, 170, 193, 195, 240, 242, 250, 250, 253, 253, 253, 257, 258, 261, 297, 298, 302, 305, 306, 310, 312, 315, 321, 324, 327, 327]}, "dispersion_cm-1": {"(ζ, 0, 0)": {"ζ = 0": [0, 0, 0, 54, 54, 60, 84, 87, 87, 149, 154, 170, 173, 209, 215, 215, 248, 248, 249, 261, 261, 262, 262, 263, 277, 278, 278, 309, 310, 314, 316, 331, 331, 336, 337, 337], "ζ = 3/4*": [41, 42, 54, 54, 61, 72, 82, 96, 103, 143, 161, 165, 175, 204, 227, 229, 249, 250, 252, 254, 256, 258, 258, 261, 266, 287, 290, 291, 305, 309, 315, 322, 330, 333, 334, 336], "ζ = 3/2": [46, 48, 53, 58, 64, 71, 107, 107, 111, 143, 144, 170, 193, 195, 240, 242, 250, 250, 253, 253, 253, 257, 258, 261, 297, 298, 302, 305, 306, 310, 312, 315, 321, 324, 327, 327]}, "(ζ, ζ, 0)": {"ζ = 0": [0, 0, 0, 54, 54, 60, 84, 87, 87, 149, 154, 170, 173, 209, 215, 215, 248, 248, 249, 261, 261, 262, 262, 263, 277, 278, 278, 309, 310, 314, 316, 331, 331, 336, 337, 337], "ζ = 1/3*": [44, 47, 51, 55, 76, 81, 82, 121, 125, 126, 159, 161, 213, 214, 215, 247, 248, 251, 252, 252, 253, 254, 256, 261, 297, 298, 301, 302, 306, 309, 315, 318, 320, 323, 327, 330], "ζ = 1/2": [46, 48, 53, 58, 64, 71, 107, 107, 111, 143, 144, 170, 193, 195, 240, 242, 250, 250, 253, 253, 253, 257, 258, 261, 297, 298, 302, 305, 306, 310, 312, 315, 321, 324, 327, 327]}, "(0, 0, ζ)": {"ζ = 0": [0, 0, 0, 54, 54, 60, 84, 87, 87, 149, 154, 154, 173, 173, 209, 215, 215, 248, 248, 249, 261, 261, 262, 262, 264, 277, 278, 278, 309, 316, 316, 331, 334, 336, 337, 337], "ζ = 3/4*": [10, 10, 32, 55, 55, 62, 84, 87, 87, 149, 156, 156, 173, 173, 208, 214, 214, 249, 249, 251, 261, 261, 263, 263, 265, 281, 282, 282, 307, 313, 313, 326, 335, 336, 336, 338], "ζ = 3/2": [16, 16, 44, 56, 56, 63, 84, 87, 87, 148, 158, 158, 173, 173, 207, 213, 213, 251, 251, 252, 260, 260, 265, 265, 267, 286, 286, 286, 304, 310, 310, 324, 334, 335, 335, 339]}}, "density_of_states": {"bin_width_cm-1": 20, "percent_of_modes": [0, 2, 11, 4, 5, 3, 2, 4, 4, 2, 4, 3, 20, 4, 9, 11, 12, 0]}, "mean_frequency_cm-1": 214, "mean_frequency_by_element_cm-1": {"Hf": 110, "Zr": 157, "S": 261}, "debye_temperature_of_the_mean_frequency_K": 411, "widest_gap_cm-1": 0, "zero_point_energy_meV_per_atom": 39.9, "vibrational_free_energy_meV_per_atom": {"50 K": 39, "100 K": 36, "200 K": 20, "298 K": -6, "600 K": -127, "1000 K": -346}, "vibrational_entropy_J_per_K_mol_atoms": {"50 K": 3.6, "100 K": 9.6, "200 K": 21.0, "298 K": 29.5, "600 K": 46.0, "1000 K": 58.6}, "isochoric_heat_capacity_J_per_K_mol_atoms": {"50 K": 5.5, "100 K": 12.4, "200 K": 20.0, "298 K": 22.5, "600 K": 24.3, "1000 K": 24.7}, "isochoric_specific_heat_at_298_K_J_per_g_K": 0.306, "mean_on_site_force_constant_N_per_m": {"Hf": 187, "Zr": 179, "S": 136}, "rms_displacement_along_one_axis_at_298_K_Å": {"Hf": 0.102, "Zr": 0.11, "S": 0.099}, "rms_displacement_along_one_axis_at_0_K_Å": {"Hf": 0.035, "Zr": 0.042, "S": 0.049}, "rms_displacement_by_axis_at_298_K_Å": {"Hf": {"c": 0.136, "perpendicular to c": 0.079}, "Zr": {"c": 0.151, "perpendicular to c": 0.081}, "S": {"c": 0.112, "perpendicular to c": 0.091}}}, "ground_state": {"method": "r²SCAN+rVV10", "program": "dft", "energy_above_hull_meV_per_atom": 8, "magnetic_order": "none"}, "notes_on_the_results": {"notes": ["The optical frequencies at Γ are without the shift of the longitudinal modes, which takes none above the highest.", "The zone's boundary is listed only where a wave doubles the cell. The softest mode there has 62% of its kinetic energy on Hf, 27% on S and 10% on Zr, and moves the atoms mostly perpendicular to c.", "The spectrum has no gap wider than 6 cm⁻¹."]}, "run_times": {"this_property": ["r²SCAN+rVV10 single point (12 atoms, 128 k-points): 17 s on 4 vCPUs (AMD EPYC).", "r²SCAN+rVV10 single point, 40 runs: from 12 s (12 atoms, 128 k-points) to 40 s (24 atoms, 64 k-points) on 16 vCPUs (AMD EPYC), summing to 19 min.", "r²SCAN DFPT permittivity and Born charges with their ground state (12 atoms, 108 k-points, 6×6×6 k-mesh for the density and further k-points of its own for the field's response): 35 s on 16 vCPUs (AMD EPYC).", "phonopy, phonon spectrum and thermal properties from given force constants (12 atoms): 4 s on 4 vCPUs (AMD EPYC).", "phonopy, phonon density of states from given force constants (12 atoms): 3 s on 4 vCPUs (AMD EPYC).", "phonopy, phonon dispersion from given force constants (12 atoms): 2 s on 4 vCPUs (AMD EPYC).", "Together these used 5.1 vCPU-hours."]}}